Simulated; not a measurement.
{"formula": "C8H10K2N2Zn", "space_group": "C2/c", "property": "infrared spectrum", "method": {"name": "r²SCAN+rVV10, from the harmonic vibrations at Γ and the Born charges, with the response to a field in r²SCAN", "program": "dft", "known_error": "In our tests of r²SCAN on 200 measured infrared and Raman lines of 41 crystals, half of the frequencies were within 1.6% and nine in ten within 7%, soft ones worst, but no intensity was compared with a measurement."}, "notes": ["By symmetry, the optical modes are 32Ag + 34Bg, seen in Raman spectra alone; and 34Au + 35Bu, seen in infrared spectra alone.", "Only a few kinds of bond are examined in naming a mode's motion, so it may also stretch others.", "The lines are at their harmonic, transverse frequencies. Stability away from Γ wasn't calculated. Intensities are areas, averaged over directions and for a mole of the formula as it's written. A relative one has the largest as 100, and is null where symmetry forbids the line. Brackets give the direction of the field that is absorbed. Only the main shares of the kinetic energy are given.", "Harmonic stretches of bonds to H lie several per cent above the real ones.", "The remaining notes are on the crystal's structure and ground state.", "The gap in r²SCAN+rVV10 is typically 20 to 30% too narrow, by our tests."], "caution": "The crystal's structure or ground state is in some doubt; see the notes after the results.", "structure": {"cell": {"a": 14.693, "b": 12.473, "c": 7.048, "beta": 111.52}, "sites": [["K", "4c", 0.25, 0.25, 0], ["K", "4e", 0, 0.1121, 0.25], ["Zn", "4e", 0, 0.8196, 0.25], ["C", "8f", 0.0752, 0.2656, 0.6118], ["C", "8f", 0.0994, 0.0889, 0.96], ["C", "8f", 0.1259, 0.3039, 0.5241], ["C", "8f", 0.1607, 0.0329, 0.0853], ["N", "8f", 0.119, 0.4199, 0.0441], ["H", "8f", 0.059, 0.3873, 0.0616], ["H", "8f", 0.1028, 0.4174, 0.8907], ["H", "8f", 0.1189, 0.499, 0.0789], ["H", "8f", 0.1692, 0.3364, 0.4446], ["H", "8f", 0.2126, 0.0172, 0.6964]], "relaxed_in": "r²SCAN+rVV10", "starting_structure": "a measured one from the Crystallography Open Database"}, "values": {"infrared_active_lines": 69, "strongest_line_cm-1": 329, "its_intensity_km_per_mol": 401, "total_intensity_km_per_mol": 4083, "highest_polar_longitudinal_frequency_cm-1": 3531, "lines": [{"frequency_cm-1": 46, "symmetry": "Au (∥ b)", "relative_intensity": 2, "raman_active": false, "kinetic_energy": "K 51%, N 24%"}, {"frequency_cm-1": 53, "symmetry": "Bg", "relative_intensity": null, "raman_active": true, "kinetic_energy": "Zn 39%, C 36%"}, {"frequency_cm-1": 53, "symmetry": "Bu (⊥ b)", "relative_intensity": 4, "raman_active": false, "kinetic_energy": "K 52%, C 20%, N 19%"}, {"frequency_cm-1": 57, "symmetry": "Bu (⊥ b)", "relative_intensity": 1, "raman_active": false, "kinetic_energy": "K 40%, C 25%, N 23%"}, {"frequency_cm-1": 60, "symmetry": "Au (∥ b)", "relative_intensity": 0, "raman_active": false, "kinetic_energy": "K 37%, C 36%"}, {"frequency_cm-1": 67, "symmetry": "Bg", "relative_intensity": null, "raman_active": true, "kinetic_energy": "K 47%, C 34%"}, {"frequency_cm-1": 69, "symmetry": "Ag", "relative_intensity": null, "raman_active": true, "kinetic_energy": "N 37%, Zn 31%, C 21%"}, {"frequency_cm-1": 77, "symmetry": "Bu (⊥ b)", "relative_intensity": 0, "raman_active": false, "kinetic_energy": "N 34%, K 26%, C 21%"}, {"frequency_cm-1": 77, "symmetry": "Bg", "relative_intensity": null, "raman_active": true, "kinetic_energy": "Zn 37%, C 29%, N 22%"}, {"frequency_cm-1": 79, "symmetry": "Ag", "relative_intensity": null, "raman_active": true, "kinetic_energy": "N 31%, Zn 30%, C 23%"}, {"frequency_cm-1": 91, "symmetry": "Au (∥ b)", "relative_intensity": 0, "raman_active": false, "kinetic_energy": "H 32%, N 27%, K 21%"}, {"frequency_cm-1": 92, "symmetry": "Bg", "relative_intensity": null, "raman_active": true, "kinetic_energy": "N 48%, H 26%", "motion": "shifts NH₃ groups"}, {"frequency_cm-1": 94, "symmetry": "Bu (⊥ b)", "relative_intensity": 2, "raman_active": false, "kinetic_energy": "C 27%, K 27%, N 20%"}, {"frequency_cm-1": 94, "symmetry": "Au (∥ b)", "relative_intensity": 0, "raman_active": false, "kinetic_energy": "C 36%, K 33%, N 18%"}, {"frequency_cm-1": 102, "symmetry": "Bg", "relative_intensity": null, "raman_active": true, "kinetic_energy": "H 39%, C 19%, Zn 18%"}, {"frequency_cm-1": 103, "symmetry": "Bu (⊥ b)", "relative_intensity": 2, "raman_active": false, "kinetic_energy": "C 47%, Zn 17%, H 16%"}, {"frequency_cm-1": 105, "symmetry": "Au (∥ b)", "relative_intensity": 0, "raman_active": false, "kinetic_energy": "H 53%, N 25%"}, {"frequency_cm-1": 106, "symmetry": "Ag", "relative_intensity": null, "raman_active": true, "kinetic_energy": "K 52%, C 23%, N 16%"}, {"frequency_cm-1": 112, "symmetry": "Bu (⊥ b)", "relative_intensity": 1, "raman_active": false, "kinetic_energy": "C 36%, Zn 23%, K 21%"}, {"frequency_cm-1": 116, "symmetry": "Ag", "relative_intensity": null, "raman_active": true, "kinetic_energy": "C 71%, H 18%", "motion": "shifts C₂H groups"}, {"frequency_cm-1": 116, "symmetry": "Bg", "relative_intensity": null, "raman_active": true, "kinetic_energy": "C 45%, H 27%, N 18%"}, {"frequency_cm-1": 122, "symmetry": "Au (∥ b)", "relative_intensity": 0, "raman_active": false, "kinetic_energy": "N 26%, Zn 25%, K 20%"}, {"frequency_cm-1": 126, "symmetry": "Bg", "relative_intensity": null, "raman_active": true, "kinetic_energy": "N 40%, C 32%, H 16%"}, {"frequency_cm-1": 129, "symmetry": "Ag", "relative_intensity": null, "raman_active": true, "kinetic_energy": "C 79%, H 17%", "motion": "shifts C₂H groups"}, {"frequency_cm-1": 131, "symmetry": "Au (∥ b)", "relative_intensity": 0, "raman_active": false, "kinetic_energy": "K 61%, C 18%, N 15%"}, {"frequency_cm-1": 137, "symmetry": "Bu (⊥ b)", "relative_intensity": 0, "raman_active": false, "kinetic_energy": "K 63%, N 18%"}, {"frequency_cm-1": 139, "symmetry": "Bg", "relative_intensity": null, "raman_active": true, "kinetic_energy": "K 39%, C 33%"}, {"frequency_cm-1": 142, "symmetry": "Ag", "relative_intensity": null, "raman_active": true, "kinetic_energy": "N 75%, H 16%", "motion": "shifts NH₃ groups"}, {"frequency_cm-1": 142, "symmetry": "Bu (⊥ b)", "relative_intensity": 3, "raman_active": false, "kinetic_energy": "N 35%, H 34%"}, {"frequency_cm-1": 145, "symmetry": "Ag", "relative_intensity": null, "raman_active": true, "kinetic_energy": "N 51%, C 25%, H 17%", "motion": "shifts NH₃ groups"}, {"frequency_cm-1": 147, "symmetry": "Au (∥ b)", "relative_intensity": 0, "raman_active": false, "kinetic_energy": "C 45%, K 30%"}, {"frequency_cm-1": 149, "symmetry": "Bu (⊥ b)", "relative_intensity": 0, "raman_active": false, "kinetic_energy": "C 47%, K 30%"}, {"frequency_cm-1": 151, "symmetry": "Ag", "relative_intensity": null, "raman_active": true, "kinetic_energy": "C 52%, H 25%, K 17%"}, {"frequency_cm-1": 154, "symmetry": "Bg", "relative_intensity": null, "raman_active": true, "kinetic_energy": "C 33%, N 26%, K 25%"}, {"frequency_cm-1": 158, "symmetry": "Au (∥ b)", "relative_intensity": 5, "raman_active": false, "kinetic_energy": "K 40%, N 38%"}, {"frequency_cm-1": 163, "symmetry": "Bu (⊥ b)", "relative_intensity": 7, "raman_active": false, "kinetic_energy": "K 57%, N 24%"}, {"frequency_cm-1": 167, "symmetry": "Bg", "relative_intensity": null, "raman_active": true, "kinetic_energy": "C 44%, N 24%, H 16%"}, {"frequency_cm-1": 171, "symmetry": "Bg", "relative_intensity": null, "raman_active": true, "kinetic_energy": "C 45%, N 28%, H 25%"}, {"frequency_cm-1": 171, "symmetry": "Bu (⊥ b)", "relative_intensity": 10, "raman_active": false, "kinetic_energy": "K 57%, C 34%"}, {"frequency_cm-1": 171, "symmetry": "Au (∥ b)", "relative_intensity": 6, "raman_active": false, "kinetic_energy": "C 64%, K 20%", "motion": "shifts C₂H groups"}, {"frequency_cm-1": 180, "symmetry": "Ag", "relative_intensity": null, "raman_active": true, "kinetic_energy": "C 57%, N 16%"}, {"frequency_cm-1": 188, "symmetry": "Au (∥ b)", "relative_intensity": 1, "raman_active": false, "kinetic_energy": "C 41%, N 26%, H 24%"}, {"frequency_cm-1": 191, "symmetry": "Bu (⊥ b)", "relative_intensity": 1, "raman_active": false, "kinetic_energy": "C 43%, K 31%, H 16%"}, {"frequency_cm-1": 192, "symmetry": "Ag", "relative_intensity": null, "raman_active": true, "kinetic_energy": "H 75%, C 20%", "motion": "turns NH₃ groups"}, {"frequency_cm-1": 193, "symmetry": "Bg", "relative_intensity": null, "raman_active": true, "kinetic_energy": "C 59%, K 26%"}, {"frequency_cm-1": 193, "symmetry": "Au (∥ b)", "relative_intensity": 3, "raman_active": false, "kinetic_energy": "C 51%, K 31%"}, {"frequency_cm-1": 201, "symmetry": "Bu (⊥ b)", "relative_intensity": 1, "raman_active": false, "kinetic_energy": "H 55%, C 27%, N 17%"}, {"frequency_cm-1": 245, "symmetry": "Bu (⊥ b)", "relative_intensity": 0, "raman_active": false, "kinetic_energy": "C 83%", "motion": "turns C₂H groups"}, {"frequency_cm-1": 249, "symmetry": "Bg", "relative_intensity": null, "raman_active": true, "kinetic_energy": "C 84%", "motion": "turns C₂H groups"}, {"frequency_cm-1": 256, "symmetry": "Au (∥ b)", "relative_intensity": 0, "raman_active": false, "kinetic_energy": "C 77%, H 17%", "motion": "turns C₂H groups"}, {"frequency_cm-1": 258, "symmetry": "Ag", "relative_intensity": null, "raman_active": true, "kinetic_energy": "C 82%, H 17%", "motion": "turns C₂H groups"}, {"frequency_cm-1": 261, "symmetry": "Bu (⊥ b)", "relative_intensity": 1, "raman_active": false, "kinetic_energy": "C 84%", "motion": "turns C₂H groups"}, {"frequency_cm-1": 261, "symmetry": "Bg", "relative_intensity": null, "raman_active": true, "kinetic_energy": "C 83%", "motion": "turns C₂H groups"}, {"frequency_cm-1": 312, "symmetry": "Au (∥ b)", "relative_intensity": 13, "raman_active": false, "kinetic_energy": "C 91%"}, {"frequency_cm-1": 317, "symmetry": "Ag", "relative_intensity": null, "raman_active": true, "kinetic_energy": "C 92%", "motion": "shifts C₂H groups"}, {"frequency_cm-1": 320, "symmetry": "Bu (⊥ b)", "relative_intensity": 49, "raman_active": false, "kinetic_energy": "C 39%, H 39%, Zn 18%"}, {"frequency_cm-1": 322, "symmetry": "Bg", "relative_intensity": null, "raman_active": true, "kinetic_energy": "C 47%, H 38%"}, {"frequency_cm-1": 328, "symmetry": "Au (∥ b)", "relative_intensity": 45, "raman_active": false, "kinetic_energy": "C 71%, Zn 23%"}, {"frequency_cm-1": 329, "symmetry": "Bu (⊥ b)", "relative_intensity": 100, "raman_active": false, "kinetic_energy": "C 56%, Zn 23%, H 19%"}, {"frequency_cm-1": 330, "symmetry": "Bg", "relative_intensity": null, "raman_active": true, "kinetic_energy": "C 57%, Zn 31%"}, {"frequency_cm-1": 331, "symmetry": "Ag", "relative_intensity": null, "raman_active": true, "kinetic_energy": "C 50%, H 37%"}, {"frequency_cm-1": 340, "symmetry": "Bg", "relative_intensity": null, "raman_active": true, "kinetic_energy": "H 72%, C 19%", "motion": "turns NH₃ groups"}, {"frequency_cm-1": 341, "symmetry": "Ag", "relative_intensity": null, "raman_active": true, "kinetic_energy": "C 72%, H 18%"}, {"frequency_cm-1": 342, "symmetry": "Bu (⊥ b)", "relative_intensity": 44, "raman_active": false, "kinetic_energy": "H 42%, C 37%, Zn 17%"}, {"frequency_cm-1": 350, "symmetry": "Au (∥ b)", "relative_intensity": 0, "raman_active": false, "kinetic_energy": "C 73%, H 21%", "motion": "shifts C₂H groups"}, {"frequency_cm-1": 351, "symmetry": "Ag", "relative_intensity": null, "raman_active": true, "kinetic_energy": "C 87%", "motion": "shifts C₂H groups"}, {"frequency_cm-1": 353, "symmetry": "Au (∥ b)", "relative_intensity": 0, "raman_active": false, "kinetic_energy": "C 76%, H 21%", "motion": "turns C₂H groups"}, {"frequency_cm-1": 355, "symmetry": "Ag", "relative_intensity": null, "raman_active": true, "kinetic_energy": "C 72%, H 24%"}, {"frequency_cm-1": 362, "symmetry": "Au (∥ b)", "relative_intensity": 0, "raman_active": false, "kinetic_energy": "C 77%, H 22%"}, {"frequency_cm-1": 365, "symmetry": "Bg", "relative_intensity": null, "raman_active": true, "kinetic_energy": "C 57%, H 22%, Zn 20%", "motion": "shifts C₂H groups"}, {"frequency_cm-1": 367, "symmetry": "Au (∥ b)", "relative_intensity": 1, "raman_active": false, "kinetic_energy": "C 48%, H 48%"}, {"frequency_cm-1": 367, "symmetry": "Ag", "relative_intensity": null, "raman_active": true, "kinetic_energy": "H 83%", "motion": "turns NH₃ groups"}, {"frequency_cm-1": 369, "symmetry": "Bu (⊥ b)", "relative_intensity": 2, "raman_active": false, "kinetic_energy": "C 84%", "motion": "shifts C₂H groups"}, {"frequency_cm-1": 371, "symmetry": "Bg", "relative_intensity": null, "raman_active": true, "kinetic_energy": "C 77%, H 18%"}, {"frequency_cm-1": 378, "symmetry": "Bu (⊥ b)", "relative_intensity": 8, "raman_active": false, "kinetic_energy": "C 84%"}, {"frequency_cm-1": 380, "symmetry": "Ag", "relative_intensity": null, "raman_active": true, "kinetic_energy": "C 67%, H 31%"}, {"frequency_cm-1": 384, "symmetry": "Au (∥ b)", "relative_intensity": 35, "raman_active": false, "kinetic_energy": "H 80%, C 15%", "motion": "turns NH₃ groups"}, {"frequency_cm-1": 393, "symmetry": "Bg", "relative_intensity": null, "raman_active": true, "kinetic_energy": "C 63%, H 34%"}, {"frequency_cm-1": 403, "symmetry": "Bu (⊥ b)", "relative_intensity": 10, "raman_active": false, "kinetic_energy": "H 81%", "motion": "turns NH₃ groups"}, {"frequency_cm-1": 680, "symmetry": "Bu (⊥ b)", "relative_intensity": 55, "raman_active": false, "kinetic_energy": "H 76%, C 23%", "motion": "bends C₂H groups"}, {"frequency_cm-1": 685, "symmetry": "Au (∥ b)", "relative_intensity": 12, "raman_active": false, "kinetic_energy": "H 77%, C 23%", "motion": "bends C₂H groups"}, {"frequency_cm-1": 687, "symmetry": "Bg", "relative_intensity": null, "raman_active": true, "kinetic_energy": "H 76%, C 24%", "motion": "bends C₂H groups"}, {"frequency_cm-1": 695, "symmetry": "Ag", "relative_intensity": null, "raman_active": true, "kinetic_energy": "H 77%, C 23%", "motion": "bends C₂H groups"}, {"frequency_cm-1": 705, "symmetry": "Bu (⊥ b)", "relative_intensity": 43, "raman_active": false, "kinetic_energy": "H 78%, C 22%", "motion": "bends C₂H groups"}, {"frequency_cm-1": 706, "symmetry": "Au (∥ b)", "relative_intensity": 47, "raman_active": false, "kinetic_energy": "H 78%, C 22%", "motion": "bends C₂H groups"}, {"frequency_cm-1": 706, "symmetry": "Ag", "relative_intensity": null, "raman_active": true, "kinetic_energy": "H 78%, C 22%", "motion": "bends C₂H groups"}, {"frequency_cm-1": 715, "symmetry": "Bu (⊥ b)", "relative_intensity": 48, "raman_active": false, "kinetic_energy": "H 79%, C 21%", "motion": "bends C₂H groups"}, {"frequency_cm-1": 717, "symmetry": "Bg", "relative_intensity": null, "raman_active": true, "kinetic_energy": "H 79%, C 21%", "motion": "bends C₂H groups"}, {"frequency_cm-1": 723, "symmetry": "Ag", "relative_intensity": null, "raman_active": true, "kinetic_energy": "H 81%, C 19%", "motion": "bends C₂H groups"}, {"frequency_cm-1": 727, "symmetry": "Au (∥ b)", "relative_intensity": 13, "raman_active": false, "kinetic_energy": "H 79%, C 21%", "motion": "bends C₂H groups"}, {"frequency_cm-1": 729, "symmetry": "Bg", "relative_intensity": null, "raman_active": true, "kinetic_energy": "H 80%, C 20%", "motion": "bends C₂H groups"}, {"frequency_cm-1": 752, "symmetry": "Bu (⊥ b)", "relative_intensity": 21, "raman_active": false, "kinetic_energy": "H 81%, C 19%", "motion": "bends C₂H groups"}, {"frequency_cm-1": 755, "symmetry": "Au (∥ b)", "relative_intensity": 19, "raman_active": false, "kinetic_energy": "H 81%, C 19%", "motion": "bends C₂H groups"}, {"frequency_cm-1": 756, "symmetry": "Ag", "relative_intensity": null, "raman_active": true, "kinetic_energy": "H 81%, C 19%", "motion": "bends C₂H groups"}, {"frequency_cm-1": 757, "symmetry": "Bg", "relative_intensity": null, "raman_active": true, "kinetic_energy": "H 81%, C 19%", "motion": "bends C₂H groups"}, {"frequency_cm-1": 1155, "symmetry": "Bu (⊥ b)", "relative_intensity": 66, "raman_active": false, "kinetic_energy": "H 86%", "motion": "bends NH₃ groups"}, {"frequency_cm-1": 1161, "symmetry": "Au (∥ b)", "relative_intensity": 25, "raman_active": false, "kinetic_energy": "H 86%", "motion": "bends NH₃ groups"}, {"frequency_cm-1": 1177, "symmetry": "Bg", "relative_intensity": null, "raman_active": true, "kinetic_energy": "H 86%", "motion": "bends NH₃ groups"}, {"frequency_cm-1": 1202, "symmetry": "Ag", "relative_intensity": null, "raman_active": true, "kinetic_energy": "H 86%", "motion": "bends NH₃ groups"}, {"frequency_cm-1": 1639, "symmetry": "Bu (⊥ b)", "relative_intensity": 1, "raman_active": false, "kinetic_energy": "H 95%", "motion": "bends NH₃ groups"}, {"frequency_cm-1": 1642, "symmetry": "Ag", "relative_intensity": null, "raman_active": true, "kinetic_energy": "H 95%", "motion": "bends NH₃ groups"}, {"frequency_cm-1": 1652, "symmetry": "Bu (⊥ b)", "relative_intensity": 13, "raman_active": false, "kinetic_energy": "H 94%", "motion": "bends NH₃ groups"}, {"frequency_cm-1": 1654, "symmetry": "Bg", "relative_intensity": null, "raman_active": true, "kinetic_energy": "H 94%", "motion": "bends NH₃ groups"}, {"frequency_cm-1": 1658, "symmetry": "Au (∥ b)", "relative_intensity": 3, "raman_active": false, "kinetic_energy": "H 95%", "motion": "bends NH₃ groups"}, {"frequency_cm-1": 1662, "symmetry": "Ag", "relative_intensity": null, "raman_active": true, "kinetic_energy": "H 94%", "motion": "bends NH₃ groups"}, {"frequency_cm-1": 1667, "symmetry": "Bg", "relative_intensity": null, "raman_active": true, "kinetic_energy": "H 95%", "motion": "bends NH₃ groups"}, {"frequency_cm-1": 1670, "symmetry": "Au (∥ b)", "relative_intensity": 17, "raman_active": false, "kinetic_energy": "H 95%", "motion": "bends NH₃ groups"}, {"frequency_cm-1": 1994, "symmetry": "Bg", "relative_intensity": null, "raman_active": true, "kinetic_energy": "C 91%", "motion": "stretches C–C"}, {"frequency_cm-1": 1995, "symmetry": "Bu (⊥ b)", "relative_intensity": 5, "raman_active": false, "kinetic_energy": "C 91%", "motion": "stretches C–C"}, {"frequency_cm-1": 1997, "symmetry": "Ag", "relative_intensity": null, "raman_active": true, "kinetic_energy": "C 91%", "motion": "stretches C–C"}, {"frequency_cm-1": 1998, "symmetry": "Au (∥ b)", "relative_intensity": 3, "raman_active": false, "kinetic_energy": "C 91%", "motion": "stretches C–C"}, {"frequency_cm-1": 2008, "symmetry": "Bu (⊥ b)", "relative_intensity": 0, "raman_active": false, "kinetic_energy": "C 90%", "motion": "stretches C–C"}, {"frequency_cm-1": 2009, "symmetry": "Bg", "relative_intensity": null, "raman_active": true, "kinetic_energy": "C 90%", "motion": "stretches C–C"}, {"frequency_cm-1": 2011, "symmetry": "Ag", "relative_intensity": null, "raman_active": true, "kinetic_energy": "C 90%", "motion": "stretches C–C"}, {"frequency_cm-1": 2013, "symmetry": "Au (∥ b)", "relative_intensity": 0, "raman_active": false, "kinetic_energy": "C 90%", "motion": "stretches C–C"}, {"frequency_cm-1": 3359, "symmetry": "Bu (⊥ b)", "relative_intensity": 76, "raman_active": false, "kinetic_energy": "H 86%", "motion": "stretches C–H"}, {"frequency_cm-1": 3360, "symmetry": "Ag", "relative_intensity": null, "raman_active": true, "kinetic_energy": "H 86%", "motion": "stretches C–H"}, {"frequency_cm-1": 3360, "symmetry": "Au (∥ b)", "relative_intensity": 29, "raman_active": false, "kinetic_energy": "H 86%", "motion": "stretches C–H"}, {"frequency_cm-1": 3360, "symmetry": "Bg", "relative_intensity": null, "raman_active": true, "kinetic_energy": "H 86%", "motion": "stretches C–H"}, {"frequency_cm-1": 3370, "symmetry": "Bu (⊥ b)", "relative_intensity": 46, "raman_active": false, "kinetic_energy": "H 86%", "motion": "stretches C–H"}, {"frequency_cm-1": 3370, "symmetry": "Bg", "relative_intensity": null, "raman_active": true, "kinetic_energy": "H 86%", "motion": "stretches C–H"}, {"frequency_cm-1": 3370, "symmetry": "Ag", "relative_intensity": null, "raman_active": true, "kinetic_energy": "H 86%", "motion": "stretches C–H"}, {"frequency_cm-1": 3370, "symmetry": "Au (∥ b)", "relative_intensity": 6, "raman_active": false, "kinetic_energy": "H 86%", "motion": "stretches C–H"}, {"frequency_cm-1": 3408, "symmetry": "Au (∥ b)", "relative_intensity": 0, "raman_active": false, "kinetic_energy": "H 98%", "motion": "stretches N–H symmetrically"}, {"frequency_cm-1": 3410, "symmetry": "Bu (⊥ b)", "relative_intensity": 9, "raman_active": false, "kinetic_energy": "H 98%", "motion": "stretches N–H symmetrically"}, {"frequency_cm-1": 3411, "symmetry": "Bg", "relative_intensity": null, "raman_active": true, "kinetic_energy": "H 98%", "motion": "stretches N–H symmetrically"}, {"frequency_cm-1": 3413, "symmetry": "Ag", "relative_intensity": null, "raman_active": true, "kinetic_energy": "H 98%", "motion": "stretches N–H symmetrically"}, {"frequency_cm-1": 3510, "symmetry": "Au (∥ b)", "relative_intensity": 6, "raman_active": false, "kinetic_energy": "H 92%", "motion": "stretches N–H antisymmetrically"}, {"frequency_cm-1": 3511, "symmetry": "Ag", "relative_intensity": null, "raman_active": true, "kinetic_energy": "H 92%", "motion": "stretches N–H antisymmetrically"}, {"frequency_cm-1": 3511, "symmetry": "Bg", "relative_intensity": null, "raman_active": true, "kinetic_energy": "H 92%", "motion": "stretches N–H antisymmetrically"}, {"frequency_cm-1": 3512, "symmetry": "Bu (⊥ b)", "relative_intensity": 23, "raman_active": false, "kinetic_energy": "H 92%", "motion": "stretches N–H antisymmetrically"}, {"frequency_cm-1": 3524, "symmetry": "Ag", "relative_intensity": null, "raman_active": true, "kinetic_energy": "H 92%", "motion": "stretches N–H antisymmetrically"}, {"frequency_cm-1": 3525, "symmetry": "Bu (⊥ b)", "relative_intensity": 8, "raman_active": false, "kinetic_energy": "H 92%", "motion": "stretches N–H antisymmetrically"}, {"frequency_cm-1": 3527, "symmetry": "Bg", "relative_intensity": null, "raman_active": true, "kinetic_energy": "H 92%", "motion": "stretches N–H antisymmetrically"}, {"frequency_cm-1": 3529, "symmetry": "Au (∥ b)", "relative_intensity": 60, "raman_active": false, "kinetic_energy": "H 92%", "motion": "stretches N–H antisymmetrically"}]}, "ground_state": {"method": "r²SCAN+rVV10", "program": "dft", "energy_above_hull_meV_per_atom": 384, "magnetic_order": "none"}, "notes_on_the_results": {"notes": ["The Born charges, as means over directions and each element's atoms, are 1.06 for K, 1.26 for Zn, −0.59 for C, −0.74 for N and 0.29 for H. A line's dipole needn't follow from the mean Born charges, since their principal values run from 0.81 to 1.34 for K and from −1.12 to 0.00 for C.", "The remaining notes are on the crystal's structure and ground state.", "Its volume ends 7% smaller than in the measured structure from which it began."]}, "run_times": {"this_property": ["r²SCAN+rVV10 finite-difference Γ-point phonons with their ground state (46 atoms, 18 k-points): 11 min on 16 vCPUs (Intel Xeon).", "r²SCAN DFPT permittivity and Born charges with their ground state (46 atoms, 18 k-points, further k-points of its own for the field's response): 19 s on 16 vCPUs (AMD EPYC).", "Together these used 3.1 vCPU-hours."]}}